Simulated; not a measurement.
{"formula": "Hf2VAl", "space_group": "P4/mmm", "property": "Bader charges", "method": {"name": "r²SCAN, with Bader's analysis of the density", "program": "our DFT code", "known_error": "In our tests on over 100 crystals, our DFT code's and VASP's mean charges of an element differed by 0.01 e in the median, and by about 0.3 e at most, in perchlorates, where our DFT code's match a calculation with all the electrons."}, "notes": ["A Bader charge is not an oxidation state: in a salt it's usually smaller, and in an alloy it also counts how the atoms share the space.", "Our own script averages the atoms' charges, and gives any maximum of the density on a bond between two like atoms of a non-metal or metalloid to those atoms.", "Electrons between the atoms, as in an electride, count as an atom's unless the density has a maximum there.", "The values leave out spin–orbit coupling.", "The remaining notes are on the crystal's structure and ground state.", "r²SCAN can give a metal moments that are too large, or that the real one lacks, and can choose the wrong order."], "structure": {"cell": {"a": 3.378, "c": 6.508}, "sites": [["Hf", "2g", 0, 0, 0.2425], ["V", "1c", 0.5, 0.5, 0], ["Al", "1d", 0.5, 0.5, 0.5]], "relaxed_in": "r²SCAN", "starting_structure": "a calculated one from the Alexandria database"}, "values": {"mean_charges_e": {"Hf": 0.63, "V": -0.3, "Al": -0.96}, "mean_basin_volumes_Å3": {"Hf": 18.3, "V": 16.9, "Al": 20.8}}, "ground_state": {"method": "r²SCAN", "program": "our DFT code", "energy_above_hull_meV_per_atom": 25, "magnetic_order": "ferromagnetic"}, "run_times": {"this_property": ["Our DFT code, r²SCAN single point with Bader charges (4 atoms, 2,904 k-points, spin-polarised): 2.0 min on 4 vCPUs (Intel Xeon)."]}}